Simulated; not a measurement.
{"formula": "Sc6FeTe2", "space_group": "P-62m", "property": "vacancy", "of": {"defect": "Te vacancy", "charge": 0}, "method": {"name": "r²SCAN supercell, relaxed in a fixed cell", "program": "dft", "known_error": "In 25 pure metals the vacancy's energy was 0.3 eV from the measured one on average and up to 1.1 eV off; no alloy or metallic compound was checked, and of magnetic compounds only two oxides, whose O vacancies were 0.3 and 0.9 eV too high."}, "notes": ["It is in a ferromagnetic supercell of 54 atoms that repeats every 10.9 Å.", "In the compound the chemical potential of Te is at most its element's, and wherever it is lower, the vacancy costs less by as much.", "The values leave out spin–orbit coupling.", "The remaining notes are on the crystal's structure and ground state.", "r²SCAN can give a metal moments that are too large, or that the real one lacks, and can choose the wrong order."], "values": {"formation_energy_with_its_atom_put_in_its_element_eV": 4.35, "the_same_with_no_atom_moved_eV": 4.41, "element_as": "trigonal Te (space group P3_121)", "change_of_net_moment_muB": -1.1}, "structure": {"cell": {"a": 7.711, "c": 3.852}, "sites": [["Sc", "3f", 0.3905, 0, 0], ["Sc", "3g", 0.7645, 0, 0.5], ["Fe", "1a", 0, 0, 0], ["Te", "2d", "1/3", "2/3", 0.5]], "relaxed_in": "r²SCAN", "starting_structure": "a calculated one from the Materials Project"}, "ground_state": {"method": "r²SCAN", "program": "dft", "energy_above_hull_meV_per_atom": 0, "magnetic_order": "ferromagnetic"}, "notes_on_the_results": {"notes": ["Relaxing moves the nearest atoms: 9 Sc by between 0.11 Å inwards and 0.03 Å outwards.", "A learned potential (PET-OMat) gave DFT its first guess, and found no other low minimum by pushing the atoms around this vacancy."]}, "run_times": {"this_property": ["The learned potential PET-OMat, relaxations of a supercell with a vacancy (53 atoms, 1 defect position): 31 s on 16 vCPUs (AMD EPYC).", "r²SCAN relaxation in a fixed cell, 2 runs (3×3×3 k-mesh, spin-polarised): 3.4 min (53 atoms, 5 steps) and 5.5 min (54 atoms, 4 steps) on 16 vCPUs (Intel Xeon).", "r²SCAN single point, 3 runs (spin-polarised): from 3.1 min (9 atoms, 1,050 k-points) to 7.9 min (53 atoms, 175 k-points) on 16 vCPUs (Intel Xeon), summing to 14 min.", "r²SCAN single point (9 atoms, 162 k-points, spin-polarised): 47 s on 4 vCPUs (Intel Xeon).", "Together these used 6.3 vCPU-hours.", "Its runs, timed or not, include those on the perfect crystal, but not any shared ones behind its element's energy."]}}